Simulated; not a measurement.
{"formula": "Pd2Te3", "space_group": "Cmcm", "property": "orbital make-up of the electronic states", "method": {"name": "r²SCAN+rVV10, with Löwdin's projections of the states", "program": "our DFT code", "known_error": "In our tests on 61 crystals, our DFT code and VASP agreed within 0.05 eV on a centre and 1 point on a share nine times in ten, but another choice of orbitals often changes a share by 10 to 60% of itself, and typically moves a centre by 0.1 eV, or by 0.3 for an early metal's d and 0.7 for a metal's p."}, "notes": ["Our DFT code projects the states on free atoms' orbitals, made orthogonal by Löwdin's method, and our own script averages over energy, so counts and shares are approximate.", "A shell's centre is the mean energy of the middle 80% of its filled states, over all its element's atoms, and its marks are the means around their 10% and 90% points. Its count includes its share of the bonds, so a formally empty shell has one too.", "Energies are from the valence-band top, and states are counted down to −12 eV, or −17 for Te 5s and Te 5p. A shell may have gaps between its marks, so its centre is a mean and needn't be a level. Weight in a distant band can pull a mark far out, and the centre too.", "The shares of the highest filled and the lowest empty state are means over any states that are degenerate with them. Those within 0.3 eV can differ, since a flatter band nearby can outweigh that state.", "The rest of the states lies in shells that aren't named, such as most elements' outer s, or in no orbital, as between the atoms. Most metals' empty p shells aren't projected on, so their neighbours' counts and shares take in part of that weight.", "These states are calculated without spin–orbit coupling, which would split Te 5p.", "The remaining notes are on the crystal's structure and ground state.", "Without spin–orbit coupling, a narrow gap in r²SCAN+rVV10 of a compound of Sb, Te, Hg or Tl can be too wide as well as too narrow."], "caution": "The crystal's structure or ground state is in some doubt; see the notes after the results.", "values": {"filled_shells": {"Pd 4d": {"electrons_per_atom": 9.3, "centre_eV": -2.67, "lower_mark_eV": -4.7, "upper_mark_eV": -1.1}, "Te 5s": {"electrons_per_atom": 1.8, "centre_eV": -11.4, "lower_mark_eV": -12.9, "upper_mark_eV": -6.6}, "Te 5p": {"electrons_per_atom": 4.1, "centre_eV": -3.06, "lower_mark_eV": -5.4, "upper_mark_eV": -0.6}}, "shares_within_0.3_eV_of_the_valence_band_top_percent": {"Te 5p": 57, "Pd 4d": 38, "Te 5s": 1, "the rest": 4}, "shares_within_0.3_eV_of_the_conduction_band_bottom_percent": {"Te 5p": 58, "Pd 4d": 33, "Te 5s": 4, "the rest": 5}, "shares_of_the_highest_filled_state_percent": {"Te 5p": 75, "Pd 4d": 20, "the rest": 5}, "shares_of_the_lowest_empty_state_percent": {"Te 5p": 53, "Pd 4d": 43, "the rest": 4}}, "structure": {"cell": {"a": 6.662, "b": 14.111, "c": 5.953}, "sites": [["Pd", "8d", 0.25, 0.25, 0], ["Te", "4c", 0, 0.1466, 0.25], ["Te", "8g", 0.207, 0.4009, 0.25]], "relaxed_in": "r²SCAN+rVV10", "starting_structure": "a calculated one from the Open Quantum Materials Database"}, "ground_state": {"method": "r²SCAN+rVV10", "program": "our DFT code", "energy_above_hull_meV_per_atom": 89, "magnetic_order": "none"}, "notes_on_the_results": {"notes": ["The remaining notes are on the crystal's structure and ground state.", "Another structure of this formula, one from OQMD in space group P-3m1, lies 77 meV per atom below the crystal."]}, "run_times": {"this_property": ["Our DFT code, r²SCAN+rVV10 single point with density of states (10 atoms, 5×5×5 k-mesh, 810-point k-mesh for the density of states): 54 s on 16 vCPUs (Intel Xeon)."]}}